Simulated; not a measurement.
{"formula": "Y4Ga2O9", "space_group": "P2_1/c", "property": "point defect", "of": {"defect": "Ho on Y's site", "site": ["Y", "4e", 0.236, 0.6183, 0.7201]}, "method": {"name": "r²SCAN supercell at one k-point, searched from several starting structures in PBEsol, corrected for its size, and set against HSE06's band edges, with the 4f electrons of Ho held in the core, as many as Ho³⁺ has", "program": "VASP 6.6.1, with our DFT code for the band edges and the permittivity, and pydefect 0.10.1 for the correction", "known_error": "This sort of defect wasn't checked systematically, but donors' levels deeper than 0.1 eV were 0.4 eV from measured ones on average, and anion vacancies' 0.6 eV; any level at which the 4f shell of Ho gains or loses an electron is missing, and so is any charge that needs one; formation energies were 0.5 eV off for Schottky and Frenkel pairs, nearly all in halides, and a like calculation of neutral oxygen vacancies was 0.8 eV off."}, "notes": ["The 4f electrons of Ho are held in the core, so any band edge, level or trapping that they would bring is left out.", "O₂ is taken as no richer than at 1000 K and 1 bar, and all else is at 0 K.", "An electron that might trap itself beside it wasn't sought. Only the nearest neighbours are listed, so longer bonds may be left out. HSE06 often makes so wide a gap too narrow, by a few tenths of an eV or, in the widest, by over 2 eV, so levels may lie further from one edge or both than is given, and one just inside the true gap may be missed. The edges' error also passes into the formation energies of charged states, and of those with a shallow or localised carrier.", "The remaining notes are on the crystal's structure and ground state.", "The gap in r²SCAN is typically 20 to 30% too narrow, by our tests."], "caution": "Some of these results are doubtful; see the notes after them.", "structure": {"cell": {"a": 7.359, "b": 10.535, "c": 11.307, "beta": 107.87}, "sites": [["Y", "4e", 0.0841, 0.115, 0.4095], ["Y", "4e", 0.236, 0.6183, 0.7201], ["Y", "4e", 0.2741, 0.1001, 0.7995], ["Y", "4e", 0.4079, 0.6309, 0.058], ["Ga", "4e", 0.0851, 0.6729, 0.3914], ["Ga", "4e", 0.4463, 0.1678, 0.1209], ["O", "4e", 0.0251, 0.5149, 0.3266], ["O", "4e", 0.0351, 0.2345, 0.7478], ["O", "4e", 0.1179, 0.7393, 0.5455], ["O", "4e", 0.1882, 0.0058, 0.6052], ["O", "4e", 0.3136, 0.2356, 0.9719], ["O", "4e", 0.3213, 0.7315, 0.387], ["O", "4e", 0.3342, 0.0009, 0.3915], ["O", "4e", 0.4333, -0.0018, 0.141], ["O", "4e", 0.4783, 0.2467, 0.7688]], "relaxed_in": "r²SCAN", "starting_structure": "a calculated one from the Materials Project"}, "values": {"host_band_gap_eV": 5.34, "stable_charges": [0], "further_charges_may_be_stable": true, "transition_levels": [], "formation_energy_with_fermi_level_at_valence_band_top_eV": {"0": 0.12}, "formation_energy_with_fermi_level_in_mid_gap_eV": 0.12, "growth_for_these_energies": {"favours_the_defect": "most", "chemical_potentials_from_elements_at_0_K_eV": {"Ho": -4.39, "Y": -4.21}, "in_equilibrium_with": ["the phases into which the crystal would decompose, in its place", "solid Y₂O₃ from the Materials Project", "solid Ho₁₉Y₁₃O₄₈ from the Materials Project"]}}, "ground_state": {"method": "r²SCAN", "program": "our DFT code", "energy_above_hull_meV_per_atom": 29, "magnetic_order": "none"}, "notes_on_the_results": {"notes": ["Charges from +2 to −2 were calculated, in a supercell of 120 atoms whose images lie 11.4 Å apart. There, at one mean-value k-point, away from Γ, VASP relaxed 20 defect structures with PBEsol, and then, with r²SCAN, the best at each charge that the defect held. A relaxation stops, often at its first step in the second functional, once it is predicted to gain under 4 meV more in the first or 8 meV in the second, and that gain is counted. One that runs out of steps may have up to 50 meV left. The size correction (after Kumagai and Oba) uses a static permittivity of 12.8 to 14.7 by axis. Of three sites it is on the one that is lowest at a charge of 0, by 0.01 and 0.01 eV in PBEsol. Its other charges were started only there, and on another site its levels may differ. Of the four sites that Y has, only three were calculated.", "Aligned by the mean electrostatic potential, HSE06's valence-band top lies 0.76 eV below r²SCAN's, and its conduction-band bottom 0.31 eV above r²SCAN's, whose gap is 4.26 eV with the supercell's settings. Unless it is said below, a deep level stays put while those edges move, so its depth changes by that edge's shift.", "At a charge of 0, it has 7 O at 2.23 to 2.46 Å, where Y had 7 O at 2.24 to 2.47 Å. At a charge of −2, it has 7 O at 2.22 to 2.46 Å, where Y had 7 O at 2.24 to 2.47 Å. At a charge of +1 the defect has the localised hole. 73% of its orbital is on one O, with 14% in all on two more O nearby. The first O's bond to Ga, of 1.82 Å, lengthens by 0.03 Å, and its 3 bonds to Y, of 2.25 to 2.60 Å, lengthen by between 0.13 and 0.53 Å. The O moves 0.37 Å relative to those neighbours.", "At a charge of +2 it or the atoms near it can rearrange, but the best such structure that was found misses being stable by 0.46 eV where it comes nearest: it has 7 O at 2.15 to 2.43 Å, where Y had 7 O at 2.24 to 2.47 Å, and lies 0.3 Å off the site, and one O atom has moved 1.0 Å off its site, and two O have formed a bond of 1.52 Å.", "These energies put the crystal 29 meV per atom above its competing phases of other formulas, which is within the functional's error, so it is taken as level with them, which narrows the chemical potentials' range or fixes them.", "The following capture's numbers are only for information, and aren't settled, since the energy of one of its two charges isn't. At a charge of −2 the defect can capture a hole from the valence-band top, which frees 4.08 eV. The atoms then move, by 4.8 amu^½ Å in mass-weighted distance, and give 1.70 eV to phonons, so the emission peaks at 2.38 eV. Of that relaxation, 0.27 eV is the correction for the cell's size, mostly for the ions' polarisation beyond it. The motion and its forces are only those within the cell. By the forces that set off that motion, the phonons' mean energy is 49 meV, and so the Huang–Rhys factor is 35. That makes the band 0.68 eV wide at half its height in the cold, and 0.79 eV at 300 K. The two states' parabolas cross 0.83 eV up, which is the classical barrier to capture without light. Any error in HSE06's gap passes into these energies. This capture is at the level (−1/−2), 4.08 eV above the valence-band top and 1.26 eV below the conduction-band bottom. That isn't among the levels above, since the state at a charge of −1 misses being stable by 0.45 eV where it comes nearest. In that state, with one unpaired electron and 65% of the atoms' spin on two Ga and three O, it has 7 O at 2.23 to 2.47 Å, where Y had 7 O at 2.24 to 2.47 Å.", "At a charge of −2, but for the move of the conduction-band bottom to HSE06's, electrons are bound hardly more deeply than in the perfect crystal, if at all, and may lie on the host. So that charge isn't counted. A hole traps itself beside it by 0.84 eV, and in the perfect crystal by 0.83 eV, so the defect hardly binds it, and the energy and levels at a charge of +1 aren't counted. Whether a charge more negative than 0 is stable isn't known, since that turns on an energy that this method can't give.", "These numbers aren't settled, and are only for information. With the Fermi level at the valence-band top, the formation energy came out at −0.26 eV at a charge of +2, −0.72 eV at +1, 5.10 eV at −1 and 9.18 eV at −2. A localised carrier's energy is from an orbital of the distorted cell without it, and moves with its band edge from r²SCAN to HSE06. Counted from the valence-band top, the runs put the level (+1/0) at 0.84 eV and the level (0/−2) at 4.53 eV."]}, "run_times": {"this_property": ["Our DFT code, r²SCAN single point (60 atoms, 12 k-points): 13 s on 16 vCPUs (Intel Xeon).", "Our DFT code, HSE06 single point with band energies (60 atoms, 6 k-points, bands at 1 k-point): 2.7 min on 32 vCPUs (Intel Xeon).", "Our DFT code, r²SCAN single point with band energies (60 atoms, 24 k-points, bands at 4 k-points): 22 s on 16 vCPUs (Intel Xeon).", "Our DFT code, r²SCAN DFPT Γ-point phonons, permittivity and Born charges with their ground state (60 atoms, 12 k-points, further k-points of its own for the field's response): 8.4 min on 16 vCPUs (Intel Xeon).", "pydefect, finite-size charge corrections, 26 runs: 2 to 8 s each on 4 vCPUs (AMD EPYC), summing to 85 s.", "Its runs, timed or not, include those on the perfect crystal, and any on an element, but not those behind its hull of competing phases."]}}